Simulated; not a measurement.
{"formula": "NaClO4", "space_group": "Pnma", "property": "electric field gradients and quadrupole couplings", "method": {"name": "r²SCAN", "program": "dft", "known_error": "In our tests on 74 crystals, 83 quadrupole couplings of various elements lay typically 10% from the measured ones, and within 25% four times in five, though small ones can be far off."}, "notes": ["The gradients are for atoms at rest. Vzz is the tensor's principal value of largest size. A coupling is the size of eQVzz/h, for the isotope's tabulated quadrupole moment Q (Stone, IAEA, INDC(NDS)-0833, 2021). A site's number counts its element's sites in the structure's order.", "The remaining notes are on the crystal's structure and ground state.", "A real form can lie above another if it is made at high pressure or temperature. DFT can also misrank two forms, as r²SCAN puts rutile above anatase, and hcp Co above bcc.", "The gap in r²SCAN is typically 20 to 30% too narrow, by our tests."], "caution": "The crystal's structure or ground state is in some doubt; see the notes after the results.", "structure": {"cell": {"a": 7.759, "b": 5.467, "c": 7.193}, "sites": [["Na", "4c", 0.2064, 0.25, 0.2074], ["Cl", "4c", 0.0448, 0.25, 0.6765], ["O", "4c", 0.1945, 0.25, 0.5567], ["O", "4c", 0.3888, 0.25, 0.9319], ["O", "8d", 0.0486, 0.0329, 0.7931]], "relaxed_in": "r²SCAN", "starting_structure": "a calculated one from the Materials Project"}, "values": {"sites": {"Na": {"Vzz_1e21_V_per_m2": -0.5, "asymmetry": 0.02, "isotope": "23Na", "quadrupole_coupling_size_MHz": 1.26, "highest_NQR_line_MHz": 0.631}, "Cl": {"Vzz_1e21_V_per_m2": 0.41, "asymmetry": 0.1, "Vzz_axis": "towards a neighbouring O", "isotope": "35Cl", "quadrupole_coupling_size_MHz": 0.807, "highest_NQR_line_MHz": 0.404}, "O1": {"Vzz_1e21_V_per_m2": 19.7, "asymmetry": 0.04, "isotope": "17O", "quadrupole_coupling_size_MHz": 12.2, "highest_NQR_line_MHz": 3.66}, "O2": {"Vzz_1e21_V_per_m2": 19.5, "asymmetry": 0.02, "isotope": "17O", "quadrupole_coupling_size_MHz": 12.0, "highest_NQR_line_MHz": 3.61}, "O3": {"Vzz_1e21_V_per_m2": 19.9, "asymmetry": 0.01, "isotope": "17O", "quadrupole_coupling_size_MHz": 12.3, "highest_NQR_line_MHz": 3.7}}}, "ground_state": {"method": "r²SCAN", "program": "dft", "energy_above_hull_meV_per_atom": 83, "magnetic_order": "none"}, "notes_on_the_results": {"notes": ["Among the atoms of Cl, Vzz lies along 2 different directions.", "By Löwdin's projections, Cl's p orbital along the axis of Vzz holds 1.00 electrons, and the two across it 1.01 each on average. These counts move charge from anions to cations, so they compare only between sites with like neighbours, and to about 0.03 electron. In our tests an imbalance of under 0.2 electron followed the gradient poorly.", "The remaining notes are on the crystal's structure and ground state.", "Another structure of this formula, a measured one (COD 8103733) in space group Cmcm, lies 17 meV per atom below the crystal."]}, "run_times": {"this_property": ["r²SCAN single point with electric field gradients (24 atoms, 128 k-points): 21 s on 4 vCPUs (AMD EPYC).", "r²SCAN single point (24 atoms, 128 k-points): 32 s on 4 vCPUs (AMD EPYC).", "Together these used 3.5 vCPU-minutes."]}}